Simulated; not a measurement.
{"formula": "GaZrSbO6", "space_group": "P4_2nm", "property": "spin–orbit splittings at the band edges", "method": {"name": "r²SCAN with spin–orbit coupling", "program": "dft", "known_error": "In our tests on 11 semiconductors with no atom heavier than tellurium, r²SCAN's split-off energies were typically 5% under the measured ones (in Carrier and Wei, arXiv:cond-mat/0403409), while its gaps are usually too narrow, and its spin splittings have had only one test against measurement (Sakano et al., arXiv:1205.3005)."}, "notes": ["The bands, and so the gap, were made self-consistent with spin–orbit coupling, with no atom moved.", "The remaining notes are on the crystal's structure and ground state.", "The gap in r²SCAN is typically 20 to 30% too narrow, by our tests."], "values": {"r²SCAN_gap_without_the_coupling_eV": 3.32, "r²SCAN_gap_with_the_coupling_eV": 3.32, "valence_top_at": "Γ", "conduction_bottom_at": "Γ", "valence_spin_splitting_meV": 0, "valence_spin_splitting_coefficient_α_eV_Å": "under 0.05", "conduction_spin_splitting_meV": 0, "conduction_spin_splitting_coefficient_α_eV_Å": "under 0.05"}, "structure": {"cell": {"a": 4.706, "c": 9.338}, "sites": [["Ga", "2a", 0, 0, 0], ["Zr", "2a", 0, 0, 0.3316], ["Sb", "2a", 0, 0, 0.6668], ["O", "4c", 0.1866, 0.1866, 0.8327], ["O", "4c", 0.1992, 0.1992, 0.5075], ["O", "4c", 0.2007, 0.2007, 0.161]], "relaxed_in": "r²SCAN", "starting_structure": "a calculated one from the Alexandria database"}, "ground_state": {"method": "r²SCAN", "program": "dft", "energy_above_hull_meV_per_atom": 49, "magnetic_order": "none"}, "notes_on_the_results": {"notes": ["Without the coupling, neither edge is a threefold level that lies clear of the other bands, so no split-off energy is given.", "Spins at the valence edge: the band's two branches lie within 1 meV of each other. Near Γ they have no splitting that is linear in k, or one with a coefficient under 0.05 eV Å.", "Spins at the conduction edge: the band's two branches lie within 1 meV of each other. Near Γ they have no splitting that is linear in k, or one with a coefficient under 0.05 eV Å. The fit gives about 0.005, which is too small to be resolved here."]}, "run_times": {"this_property": ["r²SCAN+SOC single point with band energies (18 atoms, 75 k-points, with a search for the band edges over many further k-points): 38 s on 16 vCPUs (AMD EPYC)."]}}